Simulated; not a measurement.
{"formula": "IrAu3Zn6", "space_group": "P2_1/m", "property": "electric field gradients and quadrupole couplings", "method": {"name": "r²SCAN", "program": "dft", "known_error": "These runs use's own PAW data, which differ from the ground state's."}, "notes": ["The gradients are for atoms at rest. Vzz is the tensor's principal value of largest size. A coupling is the size of eQVzz/h, for the isotope's tabulated quadrupole moment Q (Stone, IAEA, INDC(NDS)-0833, 2021). A site's number counts its element's sites in the structure's order.", "Spin–orbit coupling is left out, which can move the gradients at and beside Ir and Au. In our tests it moved some heavy elements' by next to nothing, and Bi's in Bi₂Se₃ by over half."], "caution": "Some of these results are doubtful; see the notes after them.", "structure": {"cell": {"a": 8.129, "b": 4.103, "c": 9.086, "beta": 97.51}, "sites": [["Ir", "2e", 0.0469, 0.25, 0.3804], ["Au", "2e", 0.2473, 0.25, 0.0136], ["Au", "2e", 0.4648, 0.25, 0.6025], ["Au", "2e", 0.6551, 0.25, 0.2085], ["Zn", "2e", 0.1467, 0.25, 0.6737], ["Zn", "2e", 0.3406, 0.25, 0.3063], ["Zn", "2e", 0.5462, 0.25, 0.9032], ["Zn", "2e", 0.7744, 0.25, 0.5055], ["Zn", "2e", 0.8694, 0.25, 0.7924], ["Zn", "2e", 0.9449, 0.25, 0.0979]], "relaxed_in": "r²SCAN", "starting_structure": "a calculated one from the Alexandria database"}, "values": {"sites": {"Ir": {"Vzz_1e21_V_per_m2": -5.73, "asymmetry": 0.83, "isotope": "191Ir", "quadrupole_coupling_size_MHz": 113, "highest_NQR_line_MHz": 62.8}, "Au1": {"Vzz_1e21_V_per_m2": 7.39, "asymmetry": 0.01, "Vzz_axis": "towards a neighbouring Zn", "isotope": "197Au", "quadrupole_coupling_size_MHz": 97.8, "highest_NQR_line_MHz": 48.9}, "Au2": {"Vzz_1e21_V_per_m2": 13.7, "asymmetry": 0.17, "Vzz_axis": "at 51° to its shortest bond (to Zn)", "isotope": "197Au", "quadrupole_coupling_size_MHz": 181, "highest_NQR_line_MHz": 90.7}, "Au3": {"Vzz_1e21_V_per_m2": 3.5, "asymmetry": 0.08, "Vzz_axis": "at 58° to its shortest bond (to Zn)", "isotope": "197Au", "quadrupole_coupling_size_MHz": 46.3, "highest_NQR_line_MHz": 23.2}, "Zn1": {"Vzz_1e21_V_per_m2": -3.69, "asymmetry": 0.67, "isotope": "67Zn", "quadrupole_coupling_size_MHz": 10.9, "highest_NQR_line_MHz": 3.04}, "Zn2": {"Vzz_1e21_V_per_m2": -3.94, "asymmetry": 0.15, "isotope": "67Zn", "quadrupole_coupling_size_MHz": 11.6, "highest_NQR_line_MHz": 3.47}, "Zn3": {"Vzz_1e21_V_per_m2": 1.5, "asymmetry": 0.26, "isotope": "67Zn", "quadrupole_coupling_size_MHz": 4.44, "highest_NQR_line_MHz": 1.31}, "Zn4": {"Vzz_1e21_V_per_m2": 1.92, "asymmetry": 0.25, "isotope": "67Zn", "quadrupole_coupling_size_MHz": 5.68, "highest_NQR_line_MHz": 1.68}, "Zn5": {"Vzz_1e21_V_per_m2": 6.0, "asymmetry": 0.47, "isotope": "67Zn", "quadrupole_coupling_size_MHz": 17.7, "highest_NQR_line_MHz": 5.11}, "Zn6": {"Vzz_1e21_V_per_m2": -4.05, "asymmetry": 0.28, "isotope": "67Zn", "quadrupole_coupling_size_MHz": 11.9, "highest_NQR_line_MHz": 3.53}}}, "ground_state": {"method": "r²SCAN", "program": "dft", "energy_above_hull_meV_per_atom": 47, "magnetic_order": "none"}, "notes_on_the_results": {"notes": ["At Au3, a coarser mesh of k-points changes the gradient by 9%.", "By Löwdin's projections in the DFT code, Au1's d orbitals hold 9.78 electrons, and dxy + dx²−y² − (dxz + dyz)/2 − dz² is −0.02, with z along the axis of Vzz; Au2's d orbitals hold 9.78 electrons, and dxy + dx²−y² − (dxz + dyz)/2 − dz² is −0.01, with z along the axis of Vzz; Au3's d orbitals hold 9.79 electrons, and dxy + dx²−y² − (dxz + dyz)/2 − dz² is 0.00, with z along the axis of Vzz. These counts move charge from anions to cations, so they compare only between sites with like neighbours, and to about 0.03 electron. A positive imbalance makes Vzz more positive, but uneven p orbitals, which aren't counted, often outweigh it.", "The gradient at Au1, Au2 and Au3 is less sure than the known error says. Those of linear gold(I) were 11 to 38% too small, and those of square-planar gold(III) up to 1.9 mm/s off, most of all where the measured one is near zero.", "The gradient at Ir is less sure than the known error says.", "At Ir, Zn1, Zn2, Zn3, Zn4, Zn5 and Zn6, a coarser mesh of k-points may change the gradient by up to a quarter, or by 0.04 × 10²¹ V/m² where it is small.", "Where the asymmetry is near 1, Vzz's sign and axis say little."]}, "run_times": {"this_property": ["r²SCAN single point with electric field gradients (20 atoms, 616 k-points): 93 s on 16 vCPUs (Intel Xeon).", "r²SCAN single point with electric field gradients on a coarser k-mesh as a check (20 atoms, 294 k-points): 2.2 min on 4 vCPUs (Intel Xeon).", "r²SCAN single point (20 atoms, 294 k-points): 20 s on 16 vCPUs (AMD EPYC).", "Together these used 39 vCPU-minutes."]}}